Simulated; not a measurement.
{"formula": "Ra3In2UO9", "space_group": "P-3m1", "property": "spin–orbit splittings at the band edges", "method": {"name": "r²SCAN with spin–orbit coupling", "program": "dft", "known_error": "In our tests on 11 semiconductors with no atom heavier than tellurium, r²SCAN's split-off energies were typically 5% under the measured ones (in Carrier and Wei, arXiv:cond-mat/0403409), while its gaps are usually too narrow, and its spin splittings have had only one test against measurement (Sakano et al., arXiv:1205.3005)."}, "notes": ["The bands, and so the gap, were made self-consistent with spin–orbit coupling, with no atom moved.", "The crystal has an inversion, which with time reversal keeps every level twofold, so no band's spins are split.", "The remaining notes are on the crystal's structure and ground state.", "Nearly all the compounds of Ra from which the hull is built are copies of like elements' compounds, so a missing competing phase is likelier than usual.", "Where empty 5f levels set the gap, that in r²SCAN can be far narrower than a hybrid functional's, and we haven't tested it against measurement.", "With spin–orbit coupling a gap in r²SCAN is usually too narrow, so it needn't be nearer the real one than the gap without."], "structure": {"cell": {"a": 6.079, "c": 7.478}, "sites": [["Ra", "1a", 0, 0, 0], ["Ra", "2d", "1/3", "2/3", 0.3096], ["In", "2d", "1/3", "2/3", 0.8408], ["U", "1b", 0, 0, 0.5], ["O", "3e", 0.5, 0, 0], ["O", "6i", 0.1622, 0.8378, 0.6604]], "relaxed_in": "r²SCAN", "starting_structure": "a guess, made by putting other elements into another crystal's structure, with its cell estimated from like compounds, by learned potentials and a fit to DFT's volumes"}, "values": {"r²SCAN_gap_without_the_coupling_eV": 1.62, "r²SCAN_gap_with_the_coupling_eV": 1.47, "valence_top_at": "Γ", "conduction_bottom_at": "H", "valence_spin_splitting_meV": 0, "valence_spin_splitting_coefficient_α_eV_Å": 0, "conduction_spin_splitting_meV": 0, "conduction_spin_splitting_coefficient_α_eV_Å": 0}, "ground_state": {"method": "r²SCAN", "program": "dft", "energy_above_hull_meV_per_atom": 0, "magnetic_order": "none"}, "notes_on_the_results": {"notes": ["Without the coupling, neither edge is a threefold level that lies clear of the other bands, so no split-off energy is given."]}, "run_times": {"this_property": ["r²SCAN+SOC single point with band energies (15 atoms, 36 k-points, with a search for the band edges over many further k-points): 2.9 min on 16 vCPUs (Intel Xeon)."]}}